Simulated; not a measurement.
{"formula": "RhPtZn4", "space_group": "C2/m", "property": "optical response and colour of a metal", "method": {"name": "r²SCAN", "program": "dft", "known_error": "In our tests on 21 metals, its reflectance near 633 nm missed the measured one by 4 percentage points in the median, but by 19 to 28 in copper, TiN and AuAl₂, and in an earlier test by 38 in VN."}, "notes": ["The spectrum is that of independent particles, without local fields or spin–orbit coupling. The free electrons' damping isn't calculated, but taken as 0.1 eV. The transitions between bands are smeared by 0.1 eV, and their lifetimes, which would smooth peaks and dips, are left out.", "A reflectance is a flat surface's at normal incidence, and the colour is that of its mirror reflection in daylight. They and ε are means over polarisations. The film is free-standing and has that mean ε, and the sunlight is AM1.5G. The sphere is far smaller than the wavelength, and a value for a range is a mean over photon energy.", "The lowest plasmon is taken as the first energy at which ε₁ rises through zero with an ε₂ under 2, or under 5 if that zero is sharp. The strongest peak of energy loss can lie far higher. Over 8 eV ε₁ often grazes zero, so the plasmon can be many eV wide, and another zero could have counted. Its energy hasn't been tested against measurement."], "structure": {"cell": {"a": 8.506, "b": 3.632, "c": 5.687, "beta": 109.37}, "sites": [["Rh", "2a", 0, 0, 0], ["Pt", "2c", 0, 0, 0.5], ["Zn", "4i", 0.3369, 0, 0.1636], ["Zn", "4i", 0.3365, 0, 0.6734]], "relaxed_in": "r²SCAN", "starting_structure": "a calculated one from the Alexandria database"}, "values": {"unscreened_plasma_energy_of_free_electrons_eV": 6.74, "least_unscreened_plasma_energy_over_polarisations_eV": 5.15, "polarisation_of_plasmon_and_onset": "in the direction in which the crystal conducts best", "lowest_plasmon_eV": 15.38, "interband_onset_eV": null, "reflectance_percent": {"450 nm": 50, "550 nm": 55, "633 nm": 58, "650 nm": 59}, "permittivity_at_633_nm": {"ε1": -4.3, "ε2": 14}, "interband_ε2": {"0.5 eV": 28, "0.75 eV": 19, "1 eV": 17, "1.25 eV": 18, "1.5 eV": 15, "2 eV": 14, "3 eV": 11, "5 eV": 7.4}, "plasmonic_quality_−ε1/ε2_at_633_nm": 0.3, "colour_CIELAB": {"L*": 79, "a*": 0, "b*": 5, "C*": 5}, "sunlight_absorbed_by_an_opaque_piece_percent": 36, "daylight_through_a_10_nm_film_percent": 30, "width_of_hyperbolic_range_eV": 0.0, "absorption_of_a_small_sphere_in_water_um2_per_um3": {"400 to 700 nm": 20, "700 to 1350 nm": 5.6}, "mean_interband_ε2_from_800_to_2500_nm": 19}, "ground_state": {"method": "r²SCAN", "program": "dft", "energy_above_hull_meV_per_atom": 44, "magnetic_order": "none"}, "notes_on_the_results": {"notes": ["The free electrons' plasma energy is 6.74 eV (7.7 nearly perpendicular to the bc plane, 7.1 along b and 5.1 at 5° from c). The plasmon is given for light polarised in the direction in which the crystal conducts best. With the transitions between bands, the lowest plasmon lies at 15.38 eV, where that polarisation's ε₁ rises through zero and ε₂, with the free electrons' part, is 1.3.", "For light polarised in the direction in which the crystal conducts best, the ε₂ of the transitions between bands is already over 1 at 0.3 eV, the lowest energy that is looked at, so no onset is given. A clear window, in which it stays under 1 just above the plasmon, is looked for only where the plasmon lies under 5 eV.", "At 633 nm, by axis, ε is −9.9 + 15i along b, −8.5 + 12i perpendicular to the bc plane and 5.4 + 16i along c. Depending on the polarisation, the reflectance runs from 46 to 65%, a contrast of 19 points.", "The absorption of a small sphere of it in water has no strong, clear peak between 0.5 and 5 eV, but rises to 64 μm² per μm³ by 5 eV. The sphere's plasmon needs ε₁ near −3.5 and a small ε₂.", "From 1.28 eV to 4.49 eV, ε₁ is negative for one polarisation and positive for another, and that is the widest of several such stretches. But to count as hyperbolic it has to be larger in size than ε₂ in both, and no such range is 0.05 eV wide. Within that stretch it comes nearest at 1.56 eV, where ε is −17 + 14i perpendicular to the bc plane and 5.6 + 14i along c."]}, "run_times": {"this_property": ["r²SCAN single point with independent-particle optics (6 atoms, 784 k-points, 392-point k-mesh for the optics, 80 bands, k·p interpolation between the k-points): 62 s on 4 vCPUs (AMD EPYC)."]}}